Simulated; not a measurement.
{"formula": "Ca4LaO(BO3)3", "space_group": "Cm", "property": "relaxed structure and ground state", "method": {"name": "r²SCAN+rVV10", "program": "dft", "in_general": "The crystal is relaxed with density functional theory in a plane-wave PAW code, using r²SCAN+rVV10, with spin. That is r²SCAN, a meta-GGA functional, with the nonlocal rVV10 term for dispersion forces. DFT starts from a learned potential's guess (PET-MAD or PET-OMat) where that lies near the starting structure, and from the starting structure too where the guess goes far. A few collinear magnetic orders are tried wherever a moment survives, and the relaxation keeps the starting symmetry unless such an order lowers it. All this is at 0 K, for perfectly ordered crystals, without zero-point energy, spin–orbit coupling or a Hubbard U."}, "values": {"volume_Å3_per_atom": 12.78, "density_g_per_cm3": 3.55, "formation_energy_eV_per_atom": -3.256, "cohesive_energy_eV_per_atom": 6.62, "band_gap_eV": 4.93, "least_direct_gap_eV": 4.93, "magnetic_order": "none"}, "structure": {"cell": {"a": 8.12, "b": 15.989, "c": 3.615, "beta": 101.39}, "sites": [["Ca", "4b", 0, 0.1143, 0], ["Ca", "4b", 0.1287, 0.3181, 0.3374], ["La", "2a", 0.3531, 0, 0.664], ["B", "2a", 0.7411, 0, 0.3762], ["B", "4b", 0.3138, 0.1955, 0.759], ["O", "2a", 0.1725, 0, 0.0807], ["O", "2a", 0.5678, 0, 0.2769], ["O", "4b", 0.1605, 0.1685, 0.5593], ["O", "4b", 0.3235, 0.2702, 0.9502], ["O", "4b", 0.3262, 0.425, 0.4255], ["O", "4b", 0.4568, 0.1481, 0.762]], "relaxed_in": "r²SCAN+rVV10", "starting_structure": "a measured one from the Crystallography Open Database", "before_relaxation": {"space_group": "Cm", "cell": {"a": 8.183, "b": 16.11, "c": 3.623, "beta": 101.36}, "sites": [["Ca", "4b", 0, 0.1138, 0], ["Ca", "4b", 0.124, 0.32, 0.3307], ["La", "2a", 0.3505, 0, 0.6651], ["B", "2a", 0.7419, 0, 0.3761], ["B", "4b", 0.3127, 0.1954, 0.7531], ["O", "2a", 0.1752, 0, 0.0811], ["O", "2a", 0.5707, 0, 0.2791], ["O", "4b", 0.1591, 0.1699, 0.5582], ["O", "4b", 0.3238, 0.2703, 0.9421], ["O", "4b", 0.3274, 0.4256, 0.4252], ["O", "4b", 0.454, 0.1478, 0.7587]]}}, "measured": ["Measured at an unlisted temperature: a = 8.183 Å, b = 16.110 Å, c = 3.623 Å and β = 101.36° (Zhurnal Neorganicheskoi Khimii 48, 5, 2003; COD 1510887). The relaxed volume is 1.7% smaller. In the measured cell, the relaxed fractional coordinates put every atom within 0.05 Å of its measured place."], "notes_on_the_results": {"notes": ["Relaxed Ca₄LaO(BO₃)₃: space group Cm, 18 atoms in the primitive cell, 12.78 Å³ per atom, 3.55 g/cm³", "Neighbours: Ca1 has 6 O at 2.29 to 2.41 Å [CaO₆ octahedron, angles 80 to 100°]. Ca2 has 8 O (6 at 2.32 to 2.57 and 2 at 2.95 Å). La has 6 O at 2.30 to 2.53 Å [LaO₆ octahedron, uneven bonds, angles 74 to 105°; 2 more O at 3.10 Å]. B1 and B2 have 3 O at 1.37 to 1.38 Å. O1 has 2 Ca at 2.29 Å and 2 La at 2.30 and 2.32 Å. O2 has 1 B at 1.38 Å, 2 La at 2.44 and 2.53 Å and 2 Ca at 2.95 Å. O3 and O5 have 1 B at 1.38 Å and 3 Ca at 2.32 to 2.52 Å. O4 has 1 B at 1.37 Å and 4 Ca (3 at 2.32 to 2.57 and 1 at 2.95 Å). O6 has 1 B at 1.38 Å, 2 Ca at 2.33 Å and 1 La at 2.52 Å. The shortest Ca–B distance is 2.74 Å, Ca–Ca 3.56 Å, La–La 3.62 Å and Ca–La 3.80 Å.", "Formation energy: −3.256 eV per atom, from fcc Ca (space group Fm-3m), double hcp La (space group P6_3/mmc), α-rhombohedral B (space group R-3m) and O₂ molecules.", "Magnetism: no moments survive from a start with parallel spins.", "Band gap (r²SCAN+rVV10): 4.93 eV, direct, at Γ."]}, "run_times": {"this_calculation": ["r²SCAN+rVV10 single point, 2 runs (18 atoms): 9 s (48 k-points, spin-polarised) and 9 s (192 k-points) on 16 vCPUs.", "r²SCAN+rVV10 relaxation (18 atoms, 48 k-points, 5 steps): 7 s on 16 vCPUs (AMD EPYC).", "r²SCAN+rVV10 single point with band energies (18 atoms, 48 k-points, bands at 94 k-points): 19 s on 16 vCPUs (AMD EPYC).", "r²SCAN+rVV10 single point with band energies (18 atoms, 48 k-points, bands at 5 k-points): 19 s on 4 vCPUs (Intel Xeon).", "Together these used 13 vCPU-minutes."]}}